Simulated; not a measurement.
{"formula": "Sc2SbSe", "space_group": "P-6m2", "property": "Mössbauer parameters", "of": {"nucleus": "121Sb"}, "method": {"name": "r²SCAN", "program": "dft", "known_error": "In our tests its isomer shifts missed 16 measured ones by 0.5 mm/s on average, and its quadrupole couplings missed 83 measured ones of various elements, three of them Sb's, by 10% in the median."}, "notes": ["The parameters are for atoms at rest. Velocities are for the γ ray of 37.13 keV. The coupling is eQVzz, for the ground level's tabulated quadrupole moment Q of −543 mb (Stone, IAEA, INDC(NDS)-0833, 2021).", "The isomer shift is against InSb, from the density at the nucleus by a straight line that is fitted to the measured shifts of 16 sites. In our tests that line put InSb itself at +0.47 mm/s, and not at zero. How well it ranks similar crystals hasn't been tested.", "Spin–orbit coupling is left out, which can move the gradients at and beside Sb. In our tests it moved some heavy elements' by next to nothing, and Bi's in Bi₂Se₃ by over half."], "caution": "Some of these results are doubtful; see the notes after them.", "structure": {"cell": {"a": 4.01, "c": 6.724}, "sites": [["Sc", "2g", 0, 0, 0.2569], ["Sb", "1c", "1/3", "2/3", 0], ["Se", "1f", "2/3", "1/3", 0.5]], "relaxed_in": "r²SCAN", "starting_structure": "a calculated one from the Open Quantum Materials Database"}, "values": {"sites": {"Sb": {"isomer_shift_mm_per_s": 1.52, "quadrupole_coupling_mm_per_s": -0.38, "Vzz_1e21_V_per_m2": 0.87, "asymmetry": 0, "Vzz_axis": "along c"}}}, "ground_state": {"method": "r²SCAN", "program": "dft", "energy_above_hull_meV_per_atom": 44, "magnetic_order": "none"}, "notes_on_the_results": {"notes": ["At Sb, a coarser mesh of k-points changes the quadrupole coupling by 0.02 mm/s.", "By Löwdin's projections, Sb's valence shell holds 1.58 s and 4.09 p electrons, of which the p orbital along the axis of Vzz holds 1.40 electrons, and the two across it 1.35 each on average. These counts move charge from anions to cations, so they compare only between sites with like neighbours, and to about 0.03 electron. In our tests an imbalance of under 0.2 electron followed the gradient poorly. In a few test crystals an s electron was worth about −19 mm/s of shift, and a p electron +1.", "The remaining notes are on the crystal's structure and ground state.", "The crystal lies 44 meV per atom above another structure of this formula, one built by analogy with a form of Sc₂SbS, in space group Pnma."]}, "run_times": {"this_property": ["r²SCAN single point with electric field gradients (4 atoms, 13,328 k-points): 22 s on 16 vCPUs (AMD EPYC).", "r²SCAN single point with electric field gradients (4 atoms, 4,800 k-points): 35 s on 4 vCPUs (AMD EPYC).", "r²SCAN single point (4 atoms, 2,890 k-points): 31 s on 4 vCPUs (AMD EPYC).", "Together these used 10 vCPU-minutes."]}}